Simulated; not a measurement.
{"reaction": "NiBr2 + SiH4 → NiHBr + SiH3Br", "what": "Exchange of Br in nickel dibromide with SiH4, giving the hydride and SiH3–Br, in the gas", "about": "Each species is calculated as one uncharged molecule in vacuum, in its lowest form found, whatever its form in a real solid, liquid or vapour. Molecules are chosen to fill series, and some have never been made.", "series": ["Exchange of X in NiX2 with SiH4, giving the hydride and SiH3–X, in the gas", "Exchange of Br in NiBr2 with a co-reactant, in the gas"], "method": {"program": "The DFT code, in Gaussian basis sets, with all electrons and scalar relativity (X2C).", "structures": "Shapes, conformers and spins were searched with the learned potential OrbMol-v2. The lowest few of each spin were then relaxed in PBE0-D3(BJ), which also gave the harmonic vibrations. That used x2c-TZVPPall on C and H, and the energies' basis on other atoms.", "energies": "Single points on those structures, each with a search for lower electronic states, in x2c-TZVPPall (quadruple zeta from K on) with added diffuse functions, and with no counterpoise correction. Open shells are unrestricted, and so is a singlet where that lowers it. Each species has the spin that is lowest in ωB97M-V, which is the main method. ωB97M(2) is a double hybrid. Its second-order term can fail badly for a partly filled d shell, above all in the first row.", "CCSD(T)": "On restricted Hartree–Fock orbitals, in x2c-TZVPPall, plus MP2's change on going to x2c-QZVPPall with added diffuse functions. Hf to Hg instead have cc-pwCVTZ-PP and cc-pwCVQZ-PP, with core potentials. The valence is correlated, with any shells just under it, and the rest is frozen. It isn't extrapolated to a complete basis. Where CCSD(T)'s reference wasn't Hartree–Fock's lowest determinant, both runs of MP2 kept that reference, by maximum overlap. ", "thermal_terms": "An ideal gas at 1 bar, of rigid rotors with PBE0-D3(BJ)'s unscaled harmonic vibrations. The entropy of modes under about 100 cm⁻¹ is damped by Grimme's formula. Only one conformer counts, so entropies and free energies of floppy molecules are rough. All the methods share these terms, and the spin–orbit shift.", "charges_and_bond_orders": "Intrinsic charges and spin populations come from the DFT code's own form of intrinsic atomic orbitals, and bond orders are Wiberg–Mayer indices in similar orbitals.", "spin_orbit_coupling": "Only degenerate radicals' first-order lowering is counted, from their PBE0 orbitals, or for a free atom from the DFT code's built-in PBE atom."}, "check_against_measurements": "This reaction counts as unchecked, as the check had too few cases like it. On 30 measured exchange enthalpies (nearly all the mean, per ligand, of replacing all of a centre's halides, methyls or hydrides with HF or water), ωB97M-V is off by a mean of 5 kJ/mol (11%), and passes the marks that were set beforehand.", "check_of_the_search": "Of 139 random reactions that were searched again, with 2.5 times the effort and other random starts, 0 of 263 species and 2 of 32 saddles came out over 4 kJ/mol lower. The largest fall in a barrier was 41 kJ/mol (13%). The reaction enthalpies moved by a mean of 0.1 kJ/mol (0.04%). That leaves out 1 whose repeat hadn't ended.", "doubts": ["Some of these results are doubtful; see the notes after them."], "products_less_reactants": {"enthalpy_at_298_K_kJ_per_mol": {"ωB97M-V": 73.0, "PBE0-D3(BJ)": 77.7, "r²SCAN-D4": 87.5, "ωB97M(2)": 85.9, "CCSD(T)": 80.8}, "agreement": "The 5 values agree on its sign. They span 14 kJ/mol, or 20% of ωB97M-V's.", "its_parts_kJ_per_mol": {"ωB97M-V electronic energy": 78.1, "spin–orbit shift": 0.4, "PBE0-D3(BJ) zero-point energy": -3.3, "heating to 298 K": -2.2}, "PBE0-D3(BJ)_entropy_at_298_K_J_per_mol_K": 33, "ωB97M-V_Gibbs_energy_at_1_bar_kJ_per_mol": {"298 K": 63, "500 K": 55, "700 K": 46}, "D3(BJ)_dispersion's_part_of_PBE0's_value_kJ_per_mol": -0.4}, "barrier": {"path": "One step, in the reactant's spin, in which one molecule of silane passes a hydrogen to the centre and takes the ligand, through a four-membered ring. No other mechanism was searched, and one may be faster. Oxidative addition followed by reductive elimination, a common path on a centre with d electrons to spare, wasn't searched.", "search": "It's the lowest found in 16 tries with the learned potential OrbMol-v2, refined in PBE0-D3(BJ). It was followed downhill to both sides in PBE0-D3(BJ) too.", "check_against_measurements": "This kind of step is unchecked, as the check had no such case. A check on 9 measured activation energies (of β-hydride elimination from alkyls of B, Al and Ga, and of the decay of SiH4, Si2H6 and GeH4) missed its marks, as only 5 gave a saddle in PBE0. With ωB97M-V added for such saddles, 9 of the same cases give one, and ωB97M-V is off by a mean of 10 kJ/mol (6.3%), and most on Si2H6, whose saddle lies under its products. Its changes between like molecules are 83% off, and too few are clear for a verdict.", "notes": ["In enthalpy the saddle lies below the separate products, so parting those takes more than this barrier."], "from_the_separate_reactants_to_the_saddle_without_tunnelling": {"enthalpy_at_298_K_kJ_per_mol": {"ωB97M-V": 61.5, "PBE0-D3(BJ)": 49.6, "r²SCAN-D4": 51.5, "ωB97M(2)": 61.6, "CCSD(T)": 75.4}, "agreement": "The 5 values agree on its sign. They span 26 kJ/mol, or 42% of ωB97M-V's.", "its_parts_kJ_per_mol": {"ωB97M-V electronic energy": 61.7, "spin–orbit shift": 0.4, "PBE0-D3(BJ) zero-point energy": 2.8, "heating to 298 K": -3.4}, "PBE0-D3(BJ)_entropy_at_298_K_J_per_mol_K": -109, "ωB97M-V_Gibbs_energy_at_1_bar_kJ_per_mol": {"298 K": 94, "500 K": 117, "700 K": 139}, "D3(BJ)_dispersion's_part_of_PBE0's_value_kJ_per_mol": -11.3}, "saddle_in_PBE0-D3(BJ)": {"imaginary_wavenumber_cm⁻¹": 108, "breaking": [{"bond": "Si–H", "length_Å": 1.767, "order": 0.42}, {"bond": "Ni–Br", "length_Å": 2.366, "order": 0.37}], "forming": [{"bond": "Ni–H", "length_Å": 1.578, "order": 0.35}, {"bond": "Br–Si", "length_Å": 2.482, "order": 0.57}], "moving_hydrogen's_intrinsic_charge_e": -0.3, "centre's_intrinsic_charge_e": 1.01, "atoms_Å": "Ni 0.000 0.000 0.000; Br -0.238 -2.304 -0.481; Br 0.505 2.063 -0.648; Si -1.768 -1.805 1.408; H -0.969 -0.240 1.223; H -2.199 -3.226 1.266; H -3.002 -1.023 1.155; H -1.201 -1.728 2.776"}}, "rates": {"method": "Transition-state theory for this one path, with no tunnelling or recrossing, for a free precursor molecule in 100 Pa of the co-reactant. It's capped where the step or its reverse would outrun the collisions of hard spheres 5 Å across. Oxidative addition followed by reductive elimination, a common path on a centre with d electrons to spare, wasn't searched. It's the forward rate alone, in the high-pressure limit, so a small molecule at a reactor's pressure can be far slower, and a surface far faster. The rates aren't checked against measurements, and an error of 10 kJ/mol changes one 8-fold at 300 °C. The methods share their entropies, whose error can be tenfold too, and isn't in the spread.", "200 °C": {"log10_of_the_rate_per_s": {"ωB97M-V": -2.6, "PBE0-D3(BJ)": -1.2, "r²SCAN-D4": -1.4, "ωB97M(2)": -2.6, "CCSD(T)": -4.1}, "spread_across_methods_in_powers_of_ten": 2.9, "in_ωB97M-V": {"set_by": "the saddle", "ΔH_kJ_per_mol": 62, "log10_of_the_prefactor_of_exp(−ΔH/RT)_per_s": 4.3}}, "300 °C": {"log10_of_the_rate_per_s": {"ωB97M-V": -1.3, "PBE0-D3(BJ)": -0.2, "r²SCAN-D4": -0.4, "ωB97M(2)": -1.3, "CCSD(T)": -2.6}, "spread_across_methods_in_powers_of_ten": 2.4, "in_ωB97M-V": {"set_by": "the saddle", "ΔH_kJ_per_mol": 62, "log10_of_the_prefactor_of_exp(−ΔH/RT)_per_s": 4.4}}, "400 °C": {"log10_of_the_rate_per_s": {"ωB97M-V": -0.4, "PBE0-D3(BJ)": 0.5, "r²SCAN-D4": 0.4, "ωB97M(2)": -0.4, "CCSD(T)": -1.5}, "spread_across_methods_in_powers_of_ten": 2.0, "in_ωB97M-V": {"set_by": "the saddle", "ΔH_kJ_per_mol": 62, "log10_of_the_prefactor_of_exp(−ΔH/RT)_per_s": 4.4}}}, "species": [{"species": "NiBr2", "name": "nickel dibromide", "formula": "Br2Ni", "spin": "triplet", "⟨S²⟩_in_ωB97M-V": 2.008, "spins_tried": ["singlet", "triplet"], "electronic_energies_of_other_low_spins_over_this_one_kJ_per_mol": {"broken-symmetry singlet (a mixture of spins, with ⟨S²⟩ = 1.01 in ωB97M-V)": {"ωB97M-V": 65.0, "PBE0-D3(BJ)": 55.0, "r²SCAN-D4": 53.8, "ωB97M(2)": 46.2}}, "starts_relaxed": {"by the learned potential": 14, "by DFT, until clearly higher": 7}, "in_PBE0-D3(BJ)": {"bonds_to_the_centre": [{"ligand": "Br", "count": 2, "distances_Å": {"Ni–Br": 2.19}, "bond_order": 0.77, "relaxed_force_constant_N_per_m": 224, "ligand's_intrinsic_charge_e": -0.52}], "angles_degrees": {"Br–Ni–Br": [180]}, "centre's_charge_e": {"intrinsic": 1.04, "Bader": 0.93}, "centre's_intrinsic_spin_population": 1.65, "dipole_moment_D": 0.0, "highest_filled_level_eV": -8.67, "orbital_gap_eV": 4.19, "zero_point_energy_kJ_per_mol": 4.6, "entropy_at_298_K_J_per_mol_K": 305, "strongest_harmonic_infrared_bands_[cm⁻¹,km/mol]": [[418, 98]], "atoms_Å": "Ni 0.000 0.000 0.000; Br -1.180 -1.802 -0.395; Br 1.182 1.801 0.397"}}, {"species": "SiH4", "name": "silane", "formula": "H4Si", "smiles": "[SiH4]", "spin": "singlet"}, {"species": "NiHBr", "name": "bromohydridonickel", "formula": "HBrNi", "spin": "triplet", "⟨S²⟩_in_ωB97M-V": 2.007, "spins_tried": ["singlet", "triplet"], "electronic_energies_of_other_low_spins_over_this_one_kJ_per_mol": {"broken-symmetry singlet (a mixture of spins, with ⟨S²⟩ = 0.79 in ωB97M-V)": {"ωB97M-V": 48.7, "PBE0-D3(BJ)": 49.2, "r²SCAN-D4": 45.2, "ωB97M(2)": 22.5}}, "starts_relaxed": {"by the learned potential": 18, "by DFT, until clearly higher": 6}, "in_PBE0-D3(BJ)": {"bonds_to_the_centre": [{"ligand": "H", "count": 1, "distances_Å": {"Ni–H": 1.509}, "bond_order": 0.73, "relaxed_force_constant_N_per_m": 217, "ligand's_intrinsic_charge_e": -0.38}, {"ligand": "Br", "count": 1, "distances_Å": {"Ni–Br": 2.24}, "bond_order": 0.59, "relaxed_force_constant_N_per_m": 195, "ligand's_intrinsic_charge_e": -0.62}], "angles_degrees": {"Br–Ni–H": [151]}, "centre's_charge_e": {"intrinsic": 1.0, "Bader": 0.85}, "centre's_intrinsic_spin_population": 1.81, "dipole_moment_D": 2.13, "highest_filled_level_eV": -8.11, "orbital_gap_eV": 3.92, "zero_point_energy_kJ_per_mol": 15.4, "entropy_at_298_K_J_per_mol_K": 280, "strongest_harmonic_infrared_bands_[cm⁻¹,km/mol]": [[294, 14], [335, 74], [1939, 239]], "atoms_Å": "Ni 0.000 0.000 0.000; H 1.471 0.235 0.243; Br -1.930 0.540 -1.001"}}, {"species": "SiH3Br", "name": "bromosilane", "formula": "H3BrSi", "spin": "singlet", "starts_relaxed": {"by the learned potential": 16, "by DFT, until clearly higher": 3}, "in_PBE0-D3(BJ)": {"bonds_to_the_centre": [{"ligand": "H", "count": 3, "distances_Å": {"Si–H": 1.48}, "bond_order": 0.94, "relaxed_force_constant_N_per_m": 290, "ligand's_intrinsic_charge_e": -0.11}, {"ligand": "Br", "count": 1, "distances_Å": {"Si–Br": 2.217}, "bond_order": 0.96, "relaxed_force_constant_N_per_m": 234, "ligand's_intrinsic_charge_e": -0.28}], "angles_degrees": {"Br–Si–H": [108], "H–Si–H": [111]}, "centre's_charge_e": {"intrinsic": 0.62, "Bader": 2.69}, "dipole_moment_D": 1.25, "highest_filled_level_eV": -8.46, "orbital_gap_eV": 7.8, "zero_point_energy_kJ_per_mol": 67.2, "entropy_at_298_K_J_per_mol_K": 263, "strongest_harmonic_infrared_bands_[cm⁻¹,km/mol]": [[428, 40], [921, 284], [942, 96], [2240, 58], [2255, 161]], "atoms_Å": "Si 0.000 0.000 0.000; H -0.192 -1.029 -1.046; H -1.290 0.641 0.340; H 0.618 -0.595 1.205; Br 1.367 1.556 -0.791"}}], "notes_on_the_results": {"doubts": ["The DFT code warned of NiBr2 in CCSD(T) (reference not lowest), so that method's value is less sure.", "The DFT code warned of NiHBr in ωB97M-V (unstable start), so that method's value is less sure.", "The DFT code warned of NiHBr in ωB97M(2) (unstable start), so that method's value is less sure.", "The DFT code warned of NiHBr in r²SCAN-D4 (unstable start), so that method's value is less sure.", "CCSD(T) is unsure for the saddle, whose T1 diagnostic is 0.060.", "The DFT code warned of the saddle in CCSD(T) (other roots), so that method's value is less sure."]}, "run_times": ["search over shapes, conformers and spins, with the learned potential OrbMol-v2, 4 runs (3 to 5 atoms): 8 to 15 s each on 4 vCPUs (AMD EPYC).", "PBE0-D3(BJ) relaxations and vibrations, in the DFT code, 4 runs (3 to 5 atoms): 10 to 3,116 s each on 4 vCPUs (AMD EPYC).", "single points in four functionals, with PBE0's charges and bond orders, in the DFT code, 7 runs (3 to 8 atoms): 12 to 439 s each on 4 vCPUs (AMD EPYC).", "CCSD(T) in a triple-zeta basis, and MP2 in a quadruple-zeta one, in the DFT code, 2 runs (3 atoms): 152 to 170 s each on 8 vCPUs (AMD EPYC).", "CCSD(T) in a triple-zeta basis, and MP2 in a quadruple-zeta one, in the DFT code, 3 runs (3 to 5 atoms): 5 to 137 s each on 4 vCPUs (AMD EPYC).", "search for the saddle point, with the learned potential OrbMol-v2 (8 atoms): 63 s on 4 vCPUs (AMD EPYC).", "PBE0-D3(BJ) saddle search and vibrations, in the DFT code (8 atoms): 1,688 s on 4 vCPUs (AMD EPYC).", "CCSD(T) in a triple-zeta basis, and MP2 in a quadruple-zeta one, in the DFT code (8 atoms): 645 s on 16 vCPUs (AMD EPYC)."]}